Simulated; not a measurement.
{"formula": "HgGaPaO5", "space_group": "C2/c", "property": "refractive index and optical absorption", "method": {"name": "r²SCAN by independent particles, moved to HSE06's gap, without excitons, local fields, phonons or spin–orbit coupling", "program": "dft", "known_error": "In our tests on 54 crystals with direct gaps over 1.2 eV, it missed the refractive index measured below the gap by 3% on average, while Abbe numbers were about a quarter too high, and absorption near the edge was often only half the measured."}, "notes": ["If p, d or f levels of Hg and Pa form a band edge, spin–orbit coupling mixes them, which can brighten a weak or forbidden transition, though not one that parity forbids, and can shrink the spread between polarisations. r²SCAN misplaces the f levels of Pa, so the transitions from or to them are unreliable.", "The onsets share the error of HSE06's gap. In our three tests on gaps that end in an empty f level, HSE06 without spin–orbit coupling lay 0 to 1.1 eV above the measured optical gap.", "Coordinates of k are in the reciprocal axes of the conventional cell.", "The remaining notes are on the crystal's structure and ground state.", "Few compounds of Pa have been made, so a missing competing phase is likelier than usual.", "Where empty 5f levels set the gap, that in r²SCAN can be far narrower than a hybrid functional's, and we haven't tested it against measurement.", "With spin–orbit coupling a gap in r²SCAN is usually too narrow, so it needn't be nearer the real one than the gap without."], "caution": "Some of these results are doubtful; see the notes after them.", "values": {"refractive_index_at_long_wavelengths": 1.92, "electronic_permittivity": 3.69, "refractive_index_at_589_nm": 1.97, "refractive_index_at_589_nm_by_polarisation": {"at 54° from a": 1.88, "at 26° from c": 1.94, "along b": 2.07}, "birefringence_at_long_wavelengths": 0.183, "birefringence_at_589_nm": 0.196, "abbe_number": 28, "onset_of_direct_absorption_at_1_per_μm_eV": 4.12, "onset_above_band_gap_eV": 0.39, "onset_of_direct_absorption_at_10_per_μm_eV": 4.6, "direct_absorption_at_589_nm_per_μm": 0, "efficiency_of_an_ideal_solar_cell_0.5_μm_thick_by_direct_absorption_percent": 0.0}, "structure": {"cell": {"a": 8.191, "b": 8.97, "c": 8.301, "beta": 117.87}, "sites": [["Hg", "4e", 0, 0.0688, 0.25], ["Ga", "4e", 0, 0.4099, 0.25], ["Pa", "4c", 0.25, 0.25, 0], ["O", "4e", 0, 0.8373, 0.25], ["O", "8f", 0.0844, 0.2679, 0.1446], ["O", "8f", 0.183, 0.4703, 0.9125]], "relaxed_in": "r²SCAN", "starting_structure": "a calculated one from the Alexandria database"}, "ground_state": {"method": "r²SCAN", "program": "dft", "energy_above_hull_meV_per_atom": 92, "magnetic_order": "none"}, "notes_on_the_results": {"notes": ["Every transition is moved up by 1.08 eV, which makes the least direct gap 3.86 eV, as in HSE06. The band gap in HSE06 is 3.73 eV, and without phonons nothing is absorbed between the two.", "The transition across r²SCAN's least direct gap, at a point near k = (0, 0.11, 0), is weak: its Kane energy 2|p|²/m is 0.07 eV, as a mean over polarisations. The first transition at that point whose mean Kane energy is 1 eV or more lies 1.98 eV higher.", "Some polarisation reaches 1 per μm at 3.92 eV, and at 4.46 eV all of them do, a spread of 0.54 eV. The first polarisation lies at 11° from a and the last along b, 90° apart.", "Up to 11 eV, the mean ε₂, smoothed by 0.1 eV, has peaks of 1.3 at 4.7 eV, 3.5 at 6.6 eV, 3.9 at 7.9 eV and 3.8 at 10.3 eV.", "Spin–orbit coupling, which is left out, narrows the least direct gap by 0.09 eV, and may move the onsets by as much."]}, "run_times": {"this_property": ["HSE06 single point with band energies (16 atoms, 45 k-points, bands at 8 k-points): 3.2 min on 16 vCPUs (Intel Xeon).", "r²SCAN single point with independent-particle optics (16 atoms, 64 k-points, 32-point k-mesh for the optics, 155 bands, k·p interpolation between the k-points): 1.8 min on 4 vCPUs (Intel Xeon).", "r²SCAN single point with independent-particle optics (16 atoms, 64 k-points, 1 k-point for the optics, 52 empty bands): 44 s on 4 vCPUs (Intel Xeon).", "Together these used 62 vCPU-minutes."]}}